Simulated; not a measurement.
{"formula": "Ac3MgAlS7", "space_group": "P6_3", "property": "electric field gradients and quadrupole couplings", "method": {"name": "r²SCAN", "program": "dft", "known_error": "In our tests on 74 crystals, 83 quadrupole couplings of various elements lay typically 10% from the measured ones, and within 25% four times in five, though small ones can be far off."}, "notes": ["The gradients are for atoms at rest. Vzz is the tensor's principal value of largest size. A coupling is the size of eQVzz/h, for the isotope's tabulated quadrupole moment Q (Stone, IAEA, INDC(NDS)-0833, 2021). A site's number counts its element's sites in the structure's order.", "We haven't compared a gradient at Ac with measurement, so the known error doesn't cover it.", "The values leave out spin–orbit coupling.", "The remaining notes are on the crystal's structure and ground state.", "The gap in r²SCAN is typically 20 to 30% too narrow, by our tests."], "values": {"sites": {"Mg": {"Vzz_1e21_V_per_m2": -0.093, "asymmetry": 0.0, "isotope": "25Mg", "quadrupole_coupling_size_MHz": 0.446, "highest_NQR_line_MHz": 0.134}, "Al": {"Vzz_1e21_V_per_m2": -0.53, "asymmetry": 0.0, "Vzz_axis": "along c (towards a neighbouring S)", "isotope": "27Al", "quadrupole_coupling_size_MHz": 1.9, "highest_NQR_line_MHz": 0.569}, "Ac": {"Vzz_1e21_V_per_m2": 25.8, "asymmetry": 0.61}, "S1": {"Vzz_1e21_V_per_m2": 3.51, "asymmetry": 0.0, "isotope": "33S", "quadrupole_coupling_size_MHz": 5.88, "highest_NQR_line_MHz": 2.94}, "S2": {"Vzz_1e21_V_per_m2": -2.01, "asymmetry": 0.57, "isotope": "33S", "quadrupole_coupling_size_MHz": 3.37, "highest_NQR_line_MHz": 1.77}, "S3": {"Vzz_1e21_V_per_m2": 4.51, "asymmetry": 0.17, "isotope": "33S", "quadrupole_coupling_size_MHz": 7.57, "highest_NQR_line_MHz": 3.8}}}, "structure": {"cell": {"a": 10.641, "c": 6.103}, "sites": [["Mg", "2a", 0, 0, 0], ["Al", "2b", "1/3", "2/3", 0.1517], ["Ac", "6c", 0.131, 0.3741, 0.7304], ["S", "2b", "1/3", "2/3", 0.5149], ["S", "6c", 0.0795, 0.2276, 0.2541], ["S", "6c", 0.1106, 0.5911, 0.0113]], "relaxed_in": "r²SCAN", "starting_structure": "a guess, made by putting other elements into another crystal's structure, and relaxing or resizing it with learned potentials"}, "ground_state": {"method": "r²SCAN", "program": "dft", "energy_above_hull_meV_per_atom": 0, "magnetic_order": "none"}, "notes_on_the_results": {"notes": ["By Löwdin's projections, Al's p orbital along the axis of Vzz holds 0.56 electrons, and the two across it 0.54 each on average. These counts move charge from anions to cations, so they compare only between sites with like neighbours, and to about 0.03 electron. In our tests an imbalance of under 0.2 electron followed the gradient poorly."]}, "run_times": {"this_property": ["r²SCAN single point with electric field gradients (24 atoms, 96 k-points): 22 s on 16 vCPUs (Intel Xeon).", "r²SCAN single point (24 atoms, 96 k-points): 62 s on 16 vCPUs (Intel Xeon).", "Together these used 22 vCPU-minutes."]}}